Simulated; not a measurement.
{"film": "amorphous In–Zn oxide (In:Zn = 2:1)", "defect": "one H in an oxygen vacancy", "method": "Plane-wave PAW DFT in VASP 6.6.1, with the potentials In_d, Ga_d_GW, Zn, O and H, at 450 eV, in a periodic amorphous cell of about 72 metal atoms, made self-consistent at the one k-point (¼, ¼, ¼). Each run begins with a rough one in PBEsol, which in a charged cell gives a BRMIX warning, as it starts from neutral atoms. Every run is a single point at a structure that r²SCAN relaxed in our DFT code, in a cell that a learned potential had quenched. A defect's structure is a minimum from a search about one site. It needn't be the lowest there, nor its charge the stable one. The cell has one defect for about 100 O, and a uniform background cancels any charge. Its O are matched to the perfect film's by the least movement, which also names any vacant site, and a distance from the defect is from the nearest of that site and its H. r²SCAN and LAK are meta-GGAs, and HSE06 is a screened hybrid. A quadrupole coupling, as NMR sees it, is C_Q = eQV_zz/h, where V_zz is the largest principal value in size of the electric field gradient at the nucleus, with the atoms at rest and no spin. η is that tensor's asymmetry, from 0 to 1, and near 1 the sign of C_Q means little. Q is 2.85783 for ²H, −25.58 for ¹⁷O, 772 for ¹¹⁵In, 107 for ⁷¹Ga and 122 for ⁶⁷Zn, in mb (Pyykkö, Mol. Phys. 116, 1328, 2018), the last good to 8%. The cores are frozen, so their polarisation is left out. The atoms described are any H, any hydroxyl's O, the nearest metal to any H on metal and, where electrons are trapped, the nearby metal or pair of metals whose spheres gain most s electrons in r²SCAN. Beside an H, those must also match the metals that hold the electrons in our DFT code. If that leaves no O or no metal, the most changed one is added, which is that within 4 Å whose 1s level the defect moves most, up or down. In, Ga and Zn count as bonded to O within 2.65, 2.35 and 2.5 Å, and to H within 2.45, 2.2 and 2.25, and H to O within 1.3.", "film's_making": "The film is modelled by 8 cubic, periodic and stoichiometric cells of 168 atoms, with no surface and no hydrogen of their own. A learned potential cooled each from a melt, at 30 K/ps from 1,900 to 700 K, at no pressure. Most compositions were cooled more slowly, but those like this one then tend to crystallise. r²SCAN relaxed the cells to zero pressure, though a cube keeps a shear stress of about 1 GPa, and aged them: it put a vacancy (neutral, and +2) or a proton at each O, or a hydride beside each metal atom, relaxed, undid that and relaxed again, and kept any form that was over 0.04 eV lower with no O–O or metal–metal bond. A wider search can still find lower ones. A sputtered or ALD film isn't made so, and its structure may differ.", "known_errors": "Against PySCF's r²SCAN with all electrons in 11 small molecules, the gradients at In, Ga and Zn were on average 10 to 12% too small with the usual potentials, and 2 to 4% with semicore ones, which free the next s and p shells. With either they were about 4% too small at O, and 3% too large at H. In four cells of amorphous InGaZnO₄, semicore potentials raised In's by 10%, Ga's by 9% and Zn's by 4%. No value here is corrected for that. In five defects' cells with the usual potentials, a cutoff of 600 eV or four k-points moved an element's in r²SCAN by under 1% on average. No larger cell was tried, and no second code has repeated a film.", "lab_check": "Against seven measured couplings of Zn, Ga and O in crystalline oxides and hydroxides, r²SCAN's median miss was 20%, which misses our bar of 15%, LAK's 20% and HSE06's 18%. r²SCAN's were 20 to 26% too small at three Ga, 43% at the one Zn, and up to 17% too large at three O. With semicore potentials, which we tried afterwards, its median miss was 18%. We found none at In or H, or in a film.", "series": "Quadrupole couplings: single H atoms in oxygen vacancies in amorphous In–Zn oxide (In:Zn = 2:1)", "cell": {"name": "cell 3, site 109", "atoms_with_no_defect": "In48 Zn24 O96", "side_Å": 13.03, "film's_density_g/cm³": 6.48}, "charge": "−1", "hydrogen_is": "H on metal", "metals_about_the_vacant_site_in_the_perfect_film": "In4", "atoms_within_4_Å_of_the_defect_or_described_below,_by_their_numbers_in_this_cell,_xyz_in_Å": "the vacant site: -0.26 -0.35 0.16; H 167: 0.00 0.00 0.00; In 24: -1.90 -0.61 -0.27; In 25: 1.26 1.35 -0.86; In 38: 0.93 -2.08 -0.94; O 131: -0.87 -1.56 -1.91; In 42: 1.05 -0.18 2.28; O 106: 1.70 1.47 1.15; O 140: 2.35 -0.50 -1.34; O 151: 1.80 -1.93 1.09; Zn 48: -1.83 -0.53 2.49; O 159: 0.30 0.89 -2.81; O 73: -0.33 -1.72 2.80; O 102: -2.59 1.00 -1.50; O 123: 0.09 3.11 -1.12; O 135: -2.26 2.17 1.16; Zn 67: -1.88 2.73 -0.73; O 95: -0.38 1.07 3.25; O 162: -2.85 -2.54 -0.40; O 79: 0.06 -3.86 0.05; In 4: 0.56 -3.37 2.00; Zn 65: -1.64 0.85 -3.21", "about_this_form": ["A wider search in r²SCAN has since found a lower form at this site and charge.", "In r²SCAN this form's highest filled level lies over the conduction edge or within 0.3 eV of it, so in a larger cell the band may take its electrons.", "Its H is bonded as at charge +1, and metals nearby trap the two further electrons. Except in Ga-rich films with no In, such forms nearly always lie over their site's form at +1 in HSE06, even with the Fermi level at the conduction edge.", "The film doesn't go back once this defect is undone, so its changes include a lasting rearrangement."], "nuclei": [{"nucleus": "²H of atom 167", "is": "an H on metal", "neighbours_(and_how_many_O_each_metal_has)": "In at 2.01 Å (3 O), In at 2.04 Å (5 O); nearest O at 2.52 and 2.62 Å", "C_Q_MHz": {"r²SCAN": 0.032, "LAK": 0.034, "HSE06": 0.033}, "η": {"r²SCAN": 0.29, "LAK": 0.29, "HSE06": 0.3}}, {"nucleus": "¹⁷O of atom 95", "is": "the most changed O within 4 Å", "neighbours_(and_how_many_O_each_metal_has)": "In at 2.11 Å (5 O), In at 2.13 Å (5 O), In at 2.14 Å (5 O), Zn at 2.29 Å (3 O)", "from_the_defect_Å": 3.41, "in_the_perfect_film": "In at 2.06 Å (5 O), In at 2.09 Å (5 O), In at 2.13 Å (6 O)", "moved_from_there_Å": 0.36, "in_the_perfect_film_in_r²SCAN": {"C_Q_MHz": 5.54, "η": 0.3}, "C_Q_MHz": {"r²SCAN": 3.42, "LAK": 3.12, "HSE06": 3.67}, "η": {"r²SCAN": 0.67, "LAK": 0.7, "HSE06": 0.65}}, {"nucleus": "¹¹⁵In of atom 24", "is": "a metal with a share of the trapped electrons", "neighbours": "O at 2.14, 2.16 and 2.16 Å; H at 2.01 Å; nearest metal Zn at 2.76 Å", "from_the_defect_Å": 1.71, "in_the_perfect_film": "O at 2.09, 2.10, 2.11, 2.13 and 2.24 Å; nearest metal In at 3.12 Å", "moved_from_there_Å": 0.6, "s_electrons_gained_in_r²SCAN": 0.09, "in_the_perfect_film_in_r²SCAN": {"C_Q_MHz": 199, "η": 0.55}, "C_Q_MHz": {"r²SCAN": -189, "LAK": -204, "HSE06": -212}, "η": {"r²SCAN": 0.98, "LAK": 0.9, "HSE06": 0.94}}, {"nucleus": "⁶⁷Zn of atom 48", "is": "a metal with a share of the trapped electrons", "neighbours": "O at 1.94, 1.94 and 2.29 Å; nearest metal In at 2.72 Å", "from_the_defect_Å": 2.82, "in_the_perfect_film": "O at 1.87, 1.94, 1.95 and 2.14 Å; nearest metal In at 2.87 Å", "moved_from_there_Å": 2.49, "s_electrons_gained_in_r²SCAN": 0.08, "in_the_perfect_film_in_r²SCAN": {"C_Q_MHz": 28.1, "η": 0.13}, "C_Q_MHz": {"r²SCAN": 29.0, "LAK": 30.1, "HSE06": 30.4}, "η": {"r²SCAN": 0.18, "LAK": 0.22, "HSE06": 0.2}}], "other_atoms_within_4_Å": {"columns": "the atom (and its neighbours), its distance from the defect in Å, C_Q in MHz in the perfect film in r²SCAN, the same here in r²SCAN, LAK and HSE06, and η here in r²SCAN", "rows": ["In 25 (5 O and 1 H, was 5 O) 2.04 325 307 304 322 0.42", "In 38 (5 O, was 6 O) 2.37 -90 -65 -66 -69 0.58", "O 131 (In3) 2.47 3.36 4.60 4.41 4.81 0.79", "In 42 (5 O, was 6 O) 2.49 -180 287 283 303 0.56", "O 106 (In3) 2.52 2.74 3.62 3.25 3.87 0.21", "O 140 (In4) 2.75 2.27 2.62 2.52 2.70 0.56", "O 151 (In3Zn) 2.76 1.98 -1.86 -1.74 -1.90 0.86", "O 159 (In3Zn) 2.97 2.16 1.78 1.67 1.84 0.68", "O 73 (In2Zn) 2.98 4.58 4.76 4.48 4.97 0.81", "O 102 (In2Zn2) 3.15 1.45 1.19 1.11 1.28 0.76", "O 123 (In3Zn) 3.31 -2.36 1.66 1.67 1.65 0.97", "O 135 (In2Zn) 3.34 5.28 4.43 4.19 4.77 0.38", "Zn 67 (4 O) 3.39 -8.2 10.3 10.5 10.5 0.94", "O 162 (In4) 3.44 -2.60 -2.43 -2.30 -2.50 0.64", "O 79 (In4) 3.53 -2.69 -2.56 -2.38 2.83 0.99", "In 4 (4 O) 3.63 307 301 299 318 0.35", "Zn 65 (4 O) 3.70 -13.8 -14.0 -14.3 -14.8 0.79"]}, "run_times": ["r²SCAN ground state, with core levels and field gradients, in VASP, 2 runs (168 atoms): 779 to 1,346 s each on 16 vCPUs (Intel Xeon).", "LAK ground state, with core levels and field gradients, in VASP (168 atoms): 501 s on 16 vCPUs (AMD EPYC).", "HSE06 ground state, with core levels and field gradients, in VASP (168 atoms): 2,768 s on 16 vCPUs (AMD EPYC)."]}